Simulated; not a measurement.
{"formula": "Mg2ZnO3", "space_group": "P-3m1", "property": "point defect", "of": {"defect": "Al on Zn's site"}, "method": {"name": "HSE06 supercell at one k-point, with the atoms held where r²SCAN left them after a search in PBEsol, and corrected for its size", "program": "VASP 6.6.1, with our DFT code for the band gap and the permittivities, and pydefect 0.10.1 for the correction", "known_error": "Twenty donors' levels were 0.13 eV from measured ones on average, but the eight deeper than 0.1 eV were 0.3 off and the worst 1.2."}, "notes": ["Charges from +1 to −1 were calculated, in a supercell of 96 atoms whose images lie 10.4 Å apart. There, at one mean-value k-point, away from Γ, VASP relaxed nine defect structures with PBEsol, and then, with r²SCAN, the best at each charge that the defect held. A relaxation stops, often at its first step in the second functional, once it is predicted to gain under 4 meV more in the first or 8 meV in the second, and that gain is counted. One that runs out of steps may have up to 50 meV left. The size correction (after Kumagai and Oba) uses a static permittivity of 12.3 to 14.2 by axis.", "Only the nearest neighbours are listed, so longer bonds may be left out.", "The remaining notes are on the crystal's structure and ground state.", "The gap in r²SCAN is typically 20 to 30% too narrow, by our tests."], "caution": "Some of these results are doubtful; see the notes after them.", "values": {"host_band_gap_eV": 4.97, "stable_charges": [1, 0], "transition_levels": [{"charges": "+1/0", "above_valence_band_eV": 4.94, "below_conduction_band_eV": 0.03, "kind": "shallow donor"}]}, "structure": {"cell": {"a": 2.991, "c": 7.307}, "sites": [["Mg", "2d", "1/3", "2/3", 0.3341], ["Zn", "1a", 0, 0, 0], ["O", "1b", 0, 0, 0.5], ["O", "2d", "1/3", "2/3", 0.8283]], "relaxed_in": "r²SCAN", "starting_structure": "a calculated one from the Materials Project"}, "ground_state": {"method": "r²SCAN", "program": "our DFT code", "energy_above_hull_meV_per_atom": 34, "magnetic_order": "none"}, "notes_on_the_results": {"notes": ["VASP then ran HSE06 on two of the defect's structures and on the perfect cell, with the atoms held. Those are the states that were stable in r²SCAN or might become so, and the hybrid hasn't tested any other charge. The valence-band top is the perfect cell's highest level, moved by r²SCAN's step from its k-point to the true top, and the gap of 5.0 eV is HSE06's by our DFT code.", "As the Fermi level rises through the gap, the defect's charge goes from +1 to 0. (+1/0) is shallow: no deeper state of its electron was found, and a hydrogen-like model with a calculated band mass of 0.34 free-electron masses binds it by roughly 0.025 eV. No negative state was found to be stable in the gap.", "Counting from the valence-band top, the study from r²SCAN's energies, in the same gap, has (+1/0) shallow, about 0.025 eV from the conduction-band bottom by a hydrogen-like model.", "At a charge of +1, it has 6 O at 1.98 Å, where Zn had 6 O at 2.13 Å.", "In HSE06 some of the charge is in a band at a charge of 0, so that state is left out.", "At a charge of −1 the extra electrons spread widely from each of the search's usual starting structures that settled in PBEsol, whose conduction band lies too low. So three distorted starting structures were relaxed again at a k-point where that band lies 0.61 eV higher. None gave a settled structure with those electrons localised in the gap. A DX centre isn't ruled out.", "These further numbers aren't settled. A state at a charge of 0 isn't counted, since some of the charge is in a band. If it is counted, then by HSE06's own states, at +1 and 0, (+1/0) lies 0.38 eV inside the conduction band. The energy of so spread an electron depends on the cell. At its one k-point, the perfect crystal's lowest empty level lies 0.68 eV above the conduction-band bottom, and the electron gains up to 0.14 eV by exchange with itself.", "A shallow level's depth isn't the hybrid's own, since the model takes its mass and permittivity from the study in r²SCAN. HSE06 often makes so wide a gap too narrow, by a few tenths of an eV or, in the widest, by over 2 eV, so levels may lie further from one edge or both than is given, and one just inside the true gap may be missed.", "The remaining notes are on the crystal's structure and ground state.", "Learned potentials relaxed some other structures of this formula and put them higher, and DFT didn't calculate them, so one may still be lower."]}, "run_times": {"this_property": ["Our DFT code, r²SCAN single point (6 atoms, 243 k-points): 3 s on 4 vCPUs (AMD EPYC 9R45).", "Our DFT code, HSE06 single point with band energies (6 atoms, 147 k-points, bands at 3 k-points): 15 s on 16 vCPUs (AMD EPYC).", "Our DFT code, r²SCAN single point with band energies (6 atoms, 400 k-points, bands at 4 k-points): 3 s on 4 vCPUs (AMD EPYC 9R45).", "Our DFT code, r²SCAN DFPT Γ-point phonons, permittivity and Born charges with their ground state (6 atoms, 243 k-points, further k-points of its own for the field's response): 12 s on 4 vCPUs (AMD EPYC 9R45).", "pydefect, finite-size charge corrections, 10 runs: 2 to 3 s each on 4 vCPUs (AMD EPYC), summing to 23 s.", "Its runs, timed or not, include those on the perfect crystal, and the semilocal search for the defect's structures."]}}